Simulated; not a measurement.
{"subject": "A step of wet etching: the Ge–Ge bond of Ge(OH)₂–Ge on an edge of a ten-atom cage cut from germanium and capped with H, as on a (100) face, attacked in water by F⁻, with 3 further water molecules", "context": "The cluster is a free molecule that stands for one site of germanium, with no lattice to hold it. The etchant is met in ammonium fluoride and buffered HF. Clusters and etchants are crossed systematically, so this needn't be a workable etch, and one step's rate isn't a film's etch rate.", "cluster_smiles": "[OH][Ge:1]1([OH])[GeH]2[GeH2][GeH]3[GeH2][GeH]([GeH2]2)[GeH2][GeH:2]1[GeH2]3", "etchant_smiles": "[F-:3]", "numbered_atoms": "1 is the centre, 2 leaves it, and 3 or an atom like it attacks. Protons on N, O, S and halogens are free to move, so the names are of the starting forms.", "total_charge": -1, "method": {"search": "A learned potential (OrbMol-v2), with a correction for the solvent that we fitted to DFT, searched at random for the complexes, intermediates and saddles, with protons passing directly or by way of the other molecules. It kept only paths on which the named etchant breaks the named bond, though a water may bind the centre too, and which leave the cluster's other bonds whole. So an attack by another of the molecules, on another bond or on a capping group may be faster. Most of that search ran on a quicker network that we taught to copy the potential, which then refined the lowest. All structures are closed shells, so no path by way of radicals, or of the solid's own electrons and holes, was searched.", "structures_and_vibrations": "B3LYP-D4 in PySCF, in a C-PCM continuum of water with SMD's radii (but at least 2 Å for metals), then converged the lowest candidates, followed each saddle downhill to both its ends by relaxations in short steps, and gave the vibrations, by differences of its forces. Its basis is def2-SVP on H to F, and def2-TZVP on heavier atoms without the main groups' f functions, with diffuse functions on N, chalcogens and halogens. Every structure, vibration and energy here is from DFT or beyond. ", "energies": "Final energies are single points by PySCF, in the def2-TZVPD basis with density fitting, in SMD's continuum of water at 25 °C, with SMD18's radii for Br and I and at least 2 Å for each metal. Elements past Kr have def2's scalar-relativistic core potentials, and there is no other relativity, no spin–orbit coupling and no counterpoise correction. The second continuum is C-PCM, with 1.2 times the van der Waals radii (1.32 Å for H, and at least 2.4 Å for metals) and no surface tensions. The values in a vacuum are on the same structures. There most ions with two or more negative charges don't bind their last electrons, which only the basis holds in.", "charges_and_bond_orders": "Charges, Wiberg's bond orders (both in intrinsic atomic orbitals) and frontier levels are ωB97M-V's in SMD. Atoms are numbered by their lines in that point's own structure, and angles are in degrees.", "free_energies": "A free energy adds to each method's energy the zero-point and thermal terms of a rigid rotor and harmonic oscillator, with Grimme's free-rotor entropy for soft modes, at 1 mol/L. Each state is the lowest arrangement that was found for it, with no symmetry number or entropy of conformers, so values are for one bond. Changes of conformer and of hydrogen bonds, the moves of protons away from an intermediate's centre or within the reactants' and products' complexes, and a metal's uptake of water are all taken to be fast.", "barriers_and_rates": "The barrier is the largest rise in free energy along the path, from the separate reactants, their complex, or any intermediate that is reached before that rise's top. B3LYP-D4, with estimated thermal terms, judges which minima off the path are so reached. But where such a minimum seemed deep enough to raise the barrier, and its way in lay within about 30 kJ/mol of that top, ωB97M-V at 25 °C settles it for all methods. Every method's barrier is along the path that is lowest by ωB97M-V, which needn't be its own lowest. Rates are Eyring's, with no tunnelling or recrossing. The continuum is that of pure water at 25 °C at every temperature, which is a rough stand-in for a hot or concentrated bath, and its own entropy is counted in the energy. Bringing molecules together costs a gas's entropy here, so a barrier from the separate reactants probably grows too fast with temperature, by roughly 15 kJ/mol in 100 K, and these rates give no reliable activation energy."}, "known_errors": "These calculations missed their check against measurements, in every method. On 31 measured rates of molecules in water, ωB97M-V's barriers are 13 kJ/mol (17%) off on average, which is over a hundredfold in rate. It orders 49 of 53 clearly different pairs of molecules' rates rightly, but its differences are about as far off as the measured ones are large. Against 19 etch rates of Si, Ge and their compounds, each taken as one site's barrier, it's 27 kJ/mol (30%) off, and orders only 16 of 21 clear pairs rightly, so it doesn't predict selectivities. Its 22 activation energies are 30 kJ/mol (51%) too low on average. No molecule tested an oxidation, fluoride's attack on Si, or any bond of Si or Ge but Si–O, and nothing tested HfO₂, ZrO₂, a low-k film or any III–V compound but AlN. For bonds of Ge, ωB97M-V rightly makes SiGe slower than Si in TMAH, but with a barrier 40 kJ/mol (46%) too high. That of Ge in H₂O₂ is 57 (83%) too high, which wrongly makes it slower than Si there, though it really etches far faster. In our own tests, three new searches in place of the one, with an earlier and less thorough way of following them up, moved 102 barriers by 4 kJ/mol (6%) on average, 13 of them by over 10, and by at most 26. Converging and vibrating the structures again in a triple-zeta basis on every atom moved 21 smaller cases' barriers by 1.2 kJ/mol (1.4%) on average, and by at most 4. The forces leave out the grid's response. Adding it, on a finer grid, moved 34 structures' free energies by 0.3 kJ/mol on average (0.4% of a typical barrier), and by at most 3.", "separate_reactants": {"about": "The zero of every level is the cluster alone at 1 mol/L, and the etchant together with its waters at 1 mol/L, each in the continuum.", "cluster": {"centre": "Ge2", "centre's_charge": 0.94, "centre's_neighbours": [{"atoms": "Ge2–Ge11", "group": "GeH(Ge)(Ge), which leaves", "length_ang": 2.446, "bond_order": 0.92, "charge": -0.0}, {"atoms": "Ge2–O1", "group": "OH", "length_ang": 1.838, "bond_order": 0.74, "charge": -0.89, "hydrogen_bonds_accepted": 0, "angle_from_the_leaving_atom": 111}, {"atoms": "Ge2–O3", "group": "OH", "length_ang": 1.838, "bond_order": 0.74, "charge": -0.89, "hydrogen_bonds_accepted": 0, "angle_from_the_leaving_atom": 111}, {"atoms": "Ge2–Ge4", "group": "GeH(Ge)(Ge)", "length_ang": 2.438, "bond_order": 0.95, "charge": 0.03, "angle_from_the_leaving_atom": 116}], "highest_filled_eV": -8.68, "lowest_empty_eV": 0.854}, "etchant_with_its_waters": {"molecules": "F⁻ + 3 H₂O", "highest_filled_eV": -11.043, "imaginary_modes_counted_as_real_per_cm": ["44i"]}}, "mechanism": "associative: the centre takes a new group, and the bond breaks afterwards", "lowest_path_found": [{"point": "the reactants' complex", "molecules": "Ge₁₀H₁₆O₂ + F⁻ + 3 H₂O", "free_energy_at_25_C_kJ_per_mol": {"ωB97M-V": 21.5, "PBE0-D3(BJ)": 18.3, "r²SCAN-D4": 15.3, "LC-ωPBE-D3(BJ)": 23.1, "ωB97M-V in C-PCM": 25.8}, "energy_without_thermal_terms_by_ωB97M-V_kJ_per_mol": -55.9, "centre": "Ge2", "centre's_charge": 0.94, "centre's_neighbours": [{"atoms": "Ge2–Ge11", "group": "GeH(Ge)(Ge), which leaves", "length_ang": 2.45, "bond_order": 0.91, "charge": -0.02}, {"atoms": "Ge2–O1", "group": "OH", "length_ang": 1.83, "bond_order": 0.74, "charge": -0.87, "hydrogen_bonds_accepted": 1, "angle_from_the_leaving_atom": 112}, {"atoms": "Ge2–O3", "group": "OH", "length_ang": 1.83, "bond_order": 0.76, "charge": -0.91, "hydrogen_bonds_accepted": 0, "angle_from_the_leaving_atom": 109}, {"atoms": "Ge2–Ge4", "group": "GeH(Ge)(Ge)", "length_ang": 2.439, "bond_order": 0.95, "charge": 0.03, "angle_from_the_leaving_atom": 115}]}, {"point": "saddle 1", "what": "Between the two ends of its descents, Ge2–F13 forms.", "unstable_mode_per_cm": "96i", "that_mode_mostly_changes": ["Ge2–F13"], "free_energy_at_25_C_kJ_per_mol": {"ωB97M-V": 69.5, "PBE0-D3(BJ)": 70.2, "r²SCAN-D4": 61.9, "LC-ωPBE-D3(BJ)": 79.6, "ωB97M-V in C-PCM": 63.6}, "energy_without_thermal_terms_by_ωB97M-V_kJ_per_mol": -10.0, "centre": "Ge2", "centre's_charge": 1.03, "centre's_neighbours": [{"atoms": "Ge2–Ge11", "group": "GeH(Ge)(Ge), which leaves", "length_ang": 2.499, "bond_order": 0.85, "charge": -0.06}, {"atoms": "Ge2–O1", "group": "OH", "length_ang": 1.851, "bond_order": 0.69, "charge": -0.84, "hydrogen_bonds_accepted": 1, "angle_from_the_leaving_atom": 96}, {"atoms": "Ge2–O3", "group": "OH", "length_ang": 1.846, "bond_order": 0.71, "charge": -0.88, "hydrogen_bonds_accepted": 0, "angle_from_the_leaving_atom": 99}, {"atoms": "Ge2–Ge4", "group": "GeH(Ge)(Ge)", "length_ang": 2.459, "bond_order": 0.89, "charge": 0.01, "angle_from_the_leaving_atom": 107}, {"atoms": "Ge2–F13", "group": "F", "length_ang": 2.258, "bond_order": 0.21, "charge": -0.71, "hydrogen_bonds_accepted": 1, "angle_from_the_leaving_atom": 170}]}, {"point": "intermediate 1", "what": "an adduct", "molecules": "Ge₁₀H₁₆O₂F⁻ + 3 H₂O", "free_energy_at_25_C_kJ_per_mol": {"ωB97M-V": 40.7, "PBE0-D3(BJ)": 47.8, "r²SCAN-D4": 36.5, "LC-ωPBE-D3(BJ)": 49.5, "ωB97M-V in C-PCM": 34.9}, "energy_without_thermal_terms_by_ωB97M-V_kJ_per_mol": -34.9, "centre": "Ge2", "centre's_charge": 0.98, "centre's_neighbours": [{"atoms": "Ge2–Ge11", "group": "GeH(Ge)(Ge), which leaves", "length_ang": 2.452, "bond_order": 0.91, "charge": 0.02}, {"atoms": "Ge2–O1", "group": "OH", "length_ang": 1.935, "bond_order": 0.55, "charge": -0.88, "hydrogen_bonds_accepted": 1, "angle_from_the_leaving_atom": 99}, {"atoms": "Ge2–O3", "group": "OH", "length_ang": 1.843, "bond_order": 0.71, "charge": -0.84, "hydrogen_bonds_accepted": 1, "angle_from_the_leaving_atom": 123}, {"atoms": "Ge2–Ge4", "group": "GeH(Ge)(Ge)", "length_ang": 2.446, "bond_order": 0.91, "charge": 0.0, "angle_from_the_leaving_atom": 115}, {"atoms": "Ge2–F13", "group": "F", "length_ang": 2.162, "bond_order": 0.27, "charge": -0.68, "hydrogen_bonds_accepted": 1, "angle_from_the_leaving_atom": 88}]}, {"point": "saddle 2", "what": "Between the two ends of its descents, Ge2–Ge11 breaks.", "unstable_mode_per_cm": "34i", "that_mode_mostly_changes": ["Ge2–Ge11"], "free_energy_at_25_C_kJ_per_mol": {"ωB97M-V": 95.2, "PBE0-D3(BJ)": 101.1, "r²SCAN-D4": 91.7, "LC-ωPBE-D3(BJ)": 127.9, "ωB97M-V in C-PCM": 74.8}, "energy_without_thermal_terms_by_ωB97M-V_kJ_per_mol": 22.7, "centre": "Ge2", "centre's_charge": 1.36, "centre's_neighbours": [{"atoms": "Ge2–Ge11", "group": "GeH(Ge)(Ge), which leaves", "length_ang": 3.628, "bond_order": 0.08, "charge": -0.39}, {"atoms": "Ge2–O1", "group": "OH", "length_ang": 1.8, "bond_order": 0.76, "charge": -0.86, "hydrogen_bonds_accepted": 1, "angle_from_the_leaving_atom": 87}, {"atoms": "Ge2–O3", "group": "OH", "length_ang": 1.798, "bond_order": 0.77, "charge": -0.87, "hydrogen_bonds_accepted": 0, "angle_from_the_leaving_atom": 68}, {"atoms": "Ge2–Ge4", "group": "GeH(Ge)(Ge)", "length_ang": 2.451, "bond_order": 0.9, "charge": 0.01, "angle_from_the_leaving_atom": 86}, {"atoms": "Ge2–F13", "group": "F", "length_ang": 1.836, "bond_order": 0.54, "charge": -0.59, "hydrogen_bonds_accepted": 1, "angle_from_the_leaving_atom": 163}]}, {"point": "intermediate 2", "what": "an intermediate with the bond broken and a new group on the centre", "molecules": "Ge₁₀H₁₆O₂F⁻ + 3 H₂O", "free_energy_at_25_C_kJ_per_mol": {"ωB97M-V": 90.9, "PBE0-D3(BJ)": 94.3, "r²SCAN-D4": 83.1, "LC-ωPBE-D3(BJ)": 121.5, "ωB97M-V in C-PCM": 66.4}, "energy_without_thermal_terms_by_ωB97M-V_kJ_per_mol": 21.8, "centre": "Ge2", "centre's_charge": 1.38, "centre's_neighbours": [{"atoms": "Ge2–Ge11", "group": "GeH(Ge)(Ge), which leaves", "length_ang": 4.307, "bond_order": 0, "charge": -0.39}, {"atoms": "Ge2–O1", "group": "OH", "length_ang": 1.806, "bond_order": 0.74, "charge": -0.84, "hydrogen_bonds_accepted": 1, "angle_from_the_leaving_atom": 47}, {"atoms": "Ge2–O3", "group": "OH", "length_ang": 1.798, "bond_order": 0.78, "charge": -0.86, "hydrogen_bonds_accepted": 1, "angle_from_the_leaving_atom": 101}, {"atoms": "Ge2–Ge4", "group": "GeH(Ge)(Ge)", "length_ang": 2.443, "bond_order": 0.92, "charge": 0.02, "angle_from_the_leaving_atom": 84}, {"atoms": "Ge2–F13", "group": "F", "length_ang": 1.802, "bond_order": 0.6, "charge": -0.6, "hydrogen_bonds_accepted": 0, "angle_from_the_leaving_atom": 142}]}, {"point": "saddle 3", "what": "Between the two ends of its descents, H18 moves from O3 to Ge11.", "unstable_mode_per_cm": "1384i", "that_mode_mostly_changes": ["O3–H18", "Ge11–H18"], "free_energy_at_25_C_kJ_per_mol": {"ωB97M-V": 122.5, "PBE0-D3(BJ)": 117.9, "r²SCAN-D4": 99.2, "LC-ωPBE-D3(BJ)": 137.9, "ωB97M-V in C-PCM": 105.1}, "energy_without_thermal_terms_by_ωB97M-V_kJ_per_mol": 62.2, "centre": "Ge2", "centre's_charge": 1.39, "centre's_neighbours": [{"atoms": "Ge2–Ge11", "group": "GeH₂(Ge)(Ge), which leaves", "length_ang": 4.13, "bond_order": 0, "charge": -0.17}, {"atoms": "Ge2–O1", "group": "OH", "length_ang": 1.805, "bond_order": 0.75, "charge": -0.91, "hydrogen_bonds_accepted": 0, "angle_from_the_leaving_atom": 105}, {"atoms": "Ge2–O3", "group": "O", "length_ang": 1.764, "bond_order": 0.85, "charge": -0.91, "hydrogen_bonds_accepted": 3, "angle_from_the_leaving_atom": 43}, {"atoms": "Ge2–Ge4", "group": "GeH(Ge)(Ge)", "length_ang": 2.442, "bond_order": 0.9, "charge": -0.02, "angle_from_the_leaving_atom": 87}, {"atoms": "Ge2–F13", "group": "F", "length_ang": 1.813, "bond_order": 0.57, "charge": -0.61, "hydrogen_bonds_accepted": 0, "angle_from_the_leaving_atom": 144}], "other_changing_bonds": [{"atoms": "O3–H18", "length_ang": 1.308, "bond_order": 0.33}, {"atoms": "Ge11–H18", "length_ang": 1.776, "bond_order": 0.59}]}, {"point": "the products' complex", "molecules": "Ge₁₀H₁₆O₂F⁻ + 3 H₂O", "free_energy_at_25_C_kJ_per_mol": {"ωB97M-V": 59.0, "PBE0-D3(BJ)": 70.5, "r²SCAN-D4": 51.0, "LC-ωPBE-D3(BJ)": 68.0, "ωB97M-V in C-PCM": 56.5}, "energy_without_thermal_terms_by_ωB97M-V_kJ_per_mol": -5.8, "centre": "Ge2", "centre's_charge": 1.35, "centre's_neighbours": [{"atoms": "Ge2–Ge11", "group": "GeH₂(Ge)(Ge), which leaves", "length_ang": 4.173, "bond_order": 0, "charge": 0.15}, {"atoms": "Ge2–O1", "group": "OH", "length_ang": 1.81, "bond_order": 0.74, "charge": -0.92, "hydrogen_bonds_accepted": 0}, {"atoms": "Ge2–O3", "group": "O", "length_ang": 1.73, "bond_order": 1.01, "charge": -1.01, "hydrogen_bonds_accepted": 2}, {"atoms": "Ge2–Ge4", "group": "GeH(Ge)(Ge)", "length_ang": 2.446, "bond_order": 0.89, "charge": -0.02}, {"atoms": "Ge2–F13", "group": "F", "length_ang": 1.838, "bond_order": 0.53, "charge": -0.63, "hydrogen_bonds_accepted": 0}]}], "barrier": {"at_25_C_kJ_per_mol": {"ωB97M-V": 122.5, "PBE0-D3(BJ)": 117.9, "r²SCAN-D4": 99.2, "LC-ωPBE-D3(BJ)": 137.9, "ωB97M-V in C-PCM": 105.1}, "range_over_the_methods_kJ_per_mol": 38.7, "that_range_as_percent_of_ωB97M-V's_barrier": 32, "by_ωB97M-V_it_runs": "from the separate reactants to saddle 3", "its_parts_by_ωB97M-V_kJ_per_mol": {"energy_in_a_vacuum": -65.8, "the_continuum": 128.0, "zero_point_energy": -3.0, "thermal_enthalpy": -3.8, "minus_T_times_entropy": 67.2}, "the_same_rise_by_the_structures'_B3LYP-D4_kJ_per_mol": 132.9}, "rates": [{"celsius": 25, "barrier_by_ωB97M-V_kJ_per_mol": 122.5, "log10_of_the_rate_per_second_with_1_mol_per_L_of_etchant": {"ωB97M-V": -8.7, "PBE0-D3(BJ)": -7.9, "r²SCAN-D4": -4.6, "LC-ωPBE-D3(BJ)": -11.4, "ωB97M-V in C-PCM": -5.6}, "log10_of_the_dilute_rate_constant_from_the_separate_reactants_by_ωB97M-V_L_per_mol_s": -8.7}, {"celsius": 80, "barrier_by_ωB97M-V_kJ_per_mol": 134.7, "log10_of_the_rate_per_second_with_1_mol_per_L_of_etchant": {"ωB97M-V": -7.1, "PBE0-D3(BJ)": -6.4, "r²SCAN-D4": -3.6, "LC-ωPBE-D3(BJ)": -9.3, "ωB97M-V in C-PCM": -4.5}}], "net_reaction": {"about": "That bond's reaction with the neutral reagent, between separate molecules in the continuum with no explicit water, each at 1 mol/L but for water, which is pure. Against eight measured equilibria, ωB97M-V's net reactions are 28 kJ/mol (109%) too favourable for the four in which HF replaces a borate's OH, and 6 (47%) off on average for the rest. Against the NBS tables (Wagman et al., J. Phys. Chem. Ref. Data 11, Suppl. 2, 1982), ωB97M-V in SMD hydrates a lone HF 14 kJ/mol (43%) too weakly, and a water 4 kJ/mol (16%) too strongly, which by itself makes the side with HF too high.", "smiles": "F + [OH][Ge]1([OH])[GeH]2[GeH2][GeH]3[GeH2][GeH]([GeH2]2)[GeH2][GeH]1[GeH2]3 >> [OH][Ge]([OH])([F])[GeH]1[GeH2][GeH]2[GeH2][GeH2][GeH2][GeH]([GeH2]2)[GeH2]1", "free_energy_at_25_C_kJ_per_mol": {"ωB97M-V": -12.5, "PBE0-D3(BJ)": -0.1, "r²SCAN-D4": -14.6, "LC-ωPBE-D3(BJ)": -5.5, "ωB97M-V in C-PCM": -2.7}, "energy_without_thermal_terms_by_ωB97M-V_kJ_per_mol": -46.9}, "other_saddles_or_held_points": {"about": "These are the structures' own B3LYP-D4 energies, with no thermal terms, above the reactants' complex. None is on the paths above.", "list": [{"between": ["the reactants' complex", "an adduct"], "is_a_saddle": true, "energy_kJ_per_mol": 90.5, "changing_bonds_ang": ["Ge–O 2.21", "F–H 1.09", "O–H 1.28", "O–H 1.27", "O–H 1.15"]}, {"between": ["an adduct", "a side reaction's product"], "is_a_saddle": true, "energy_kJ_per_mol": 127.1, "changing_bonds_ang": ["Ge–Ge 3.05"]}]}, "starts_in_the_search": 8788, "series": ["M(OH)₂–M′ in a ten-atom cage, as on a (100) face, in which what changes is the elements", "Ge(OH)₂–Ge on an edge of a ten-atom cage cut from germanium and capped with H, as on a (100) face with each etchant"], "structures_ang": {"the separate cluster": ["O 0.744 -0.581 3.675", "Ge 0.853 0.469 2.171", "O 1.845 1.927 2.690", "Ge 2.193 -0.751 0.541", "Ge 2.429 0.721 -1.391", "Ge 0.223 1.347 -2.233", "Ge -1.005 -0.670 -2.850", "Ge -1.283 -2.104 -0.893", "Ge 0.916 -2.745 -0.048", "Ge -2.550 -0.899 0.813", "Ge -1.373 1.151 1.421", "Ge -1.037 2.571 -0.536", "H 0.051 -0.264 4.275", "H 1.291 2.597 3.122", "H 3.566 -1.108 1.164", "H 3.226 -0.008 -2.500", "H 3.242 1.978 -0.998", "H 0.399 2.252 -3.482", "H -0.246 -1.434 -3.964", "H -2.391 -0.291 -3.429", "H -2.064 -3.385 -1.290", "H 0.780 -3.665 1.190", "H 1.682 -3.548 -1.129", "H -2.745 -1.781 2.070", "H -3.961 -0.553 0.277", "H -2.090 1.910 2.567", "H -0.287 3.861 -0.125", "H -2.409 3.004 -1.109"], "the reactants' complex": ["O -2.772 0.781 -0.254", "Ge -1.503 -0.534 -0.333", "O -2.265 -1.846 -1.355", "Ge -1.164 -1.442 1.905", "Ge -0.084 0.258 3.283", "Ge 1.979 1.008 2.214", "Ge 3.470 -0.915 1.997", "Ge 2.424 -2.624 0.603", "Ge 0.338 -3.349 1.645", "Ge 2.004 -1.694 -1.615", "Ge 0.540 0.252 -1.435", "Ge 1.587 1.934 -0.010", "F -3.140 1.656 -2.657", "O -2.095 3.022 1.144", "O -1.368 3.558 -2.433", "O -2.398 -0.526 -3.820", "H -2.951 1.137 -1.175", "H -2.339 -1.507 -2.280", "H -2.530 -1.872 2.499", "H 0.264 -0.368 4.658", "H -1.043 1.438 3.555", "H 2.649 2.089 3.106", "H 4.819 -0.476 1.373", "H 3.793 -1.494 3.398", "H 3.376 -3.845 0.476", "H 0.632 -3.969 3.034", "H -0.342 -4.449 0.794", "H 1.354 -2.759 -2.534", "H 3.347 -1.291 -2.274", "H 0.220 0.822 -2.838", "H 2.936 2.382 -0.627", "H 0.700 3.204 0.064", "H -1.164 3.183 0.927", "H -2.322 2.197 0.644", "H -2.033 2.822 -2.519", "H -0.779 3.274 -1.718", "H -2.677 0.342 -3.405", "H -1.462 -0.400 -4.039"], "saddle 1": ["O 1.179 -2.582 1.250", "Ge -0.114 -1.270 1.433", "O -0.901 -1.329 3.102", "Ge -1.634 -0.558 -0.363", "Ge -2.923 1.282 0.616", "Ge -1.483 3.169 1.192", "Ge -0.385 3.979 -0.831", "Ge 0.963 2.189 -1.797", "Ge -0.506 0.323 -2.344", "Ge 2.619 1.438 -0.175", "Ge 1.492 0.605 1.823", "Ge 0.234 2.471 2.780", "F -1.298 -3.188 1.294", "O -1.338 -4.689 -0.844", "O 0.487 -3.540 -2.658", "O 2.473 -2.447 -1.122", "H 2.037 -2.453 -0.229", "H -0.604 -0.575 3.634", "H -2.606 -1.682 -0.799", "H -3.679 0.787 1.874", "H -4.004 1.746 -0.394", "H -2.353 4.303 1.800", "H 0.509 5.201 -0.501", "H -1.435 4.463 -1.863", "H 1.661 2.687 -3.092", "H -1.608 0.803 -3.325", "H 0.285 -0.775 -3.096", "H 3.576 2.604 0.183", "H 3.509 0.336 -0.810", "H 2.585 0.190 2.853", "H -0.433 2.042 4.113", "H 1.145 3.680 3.117", "H -1.330 -4.101 -0.043", "H 0.671 -3.411 1.186", "H 0.031 -2.785 -3.062", "H -0.700 -4.277 -1.466", "H 2.659 -1.512 -1.301", "H 1.217 -3.123 -2.135"], "intermediate 1": ["O 2.651 -0.497 0.509", "Ge 0.866 -1.221 0.320", "O 1.651 -2.886 0.415", "Ge 0.282 -0.261 -1.852", "Ge 1.062 2.055 -1.783", "Ge 0.040 3.225 0.106", "Ge -2.383 3.204 -0.193", "Ge -3.177 0.895 -0.212", "Ge -2.144 -0.248 -2.108", "Ge -2.621 -0.109 1.945", "Ge -0.201 -0.147 2.250", "Ge 0.576 2.175 2.247", "F -0.890 -2.473 0.161", "O -1.407 -3.816 2.337", "O 4.058 -0.608 -1.764", "O 3.264 -3.306 -1.824", "H 2.614 0.447 0.723", "H 0.920 -3.521 0.347", "H 0.961 -1.025 -3.019", "H 2.606 2.119 -1.680", "H 0.678 2.798 -3.089", "H 0.547 4.695 0.123", "H -3.070 3.998 0.948", "H -2.763 3.914 -1.518", "H -4.720 0.884 -0.391", "H -2.704 -1.682 -2.267", "H -2.534 0.518 -3.400", "H -3.260 0.767 3.056", "H -3.254 -1.513 2.084", "H 0.191 -0.845 3.579", "H 2.106 2.234 2.493", "H -0.088 2.977 3.395", "H -1.226 -3.291 1.511", "H -2.024 -3.261 2.836", "H 3.535 -0.528 -0.915", "H 3.574 -0.053 -2.395", "H 2.683 -3.223 -1.033", "H 3.600 -2.390 -1.941"], "saddle 2": ["O 0.724 0.667 2.872", "Ge -0.530 -0.456 2.235", "O -2.106 0.303 2.648", "Ge -0.099 -1.826 0.248", "Ge 1.869 -1.012 -0.952", "Ge 1.313 0.612 -2.684", "Ge -0.386 -0.429 -4.096", "Ge -2.482 -0.519 -2.849", "Ge -2.193 -2.082 -0.994", "Ge -3.016 1.694 -1.948", "Ge -1.427 2.179 -0.093", "Ge 0.486 2.649 -1.611", "F -0.581 -1.674 3.608", "O 1.843 -2.976 3.826", "O 1.407 3.240 2.134", "O 3.080 -0.692 2.917", "H 1.616 0.224 2.881", "H -2.276 0.969 1.946", "H 0.249 -3.175 0.933", "H 2.880 -0.436 0.069", "H 2.527 -2.283 -1.548", "H 2.611 0.840 -3.511", "H 0.072 -1.841 -4.546", "H -0.581 0.399 -5.393", "H -3.594 -1.125 -3.754", "H -3.348 -1.971 0.031", "H -2.187 -3.551 -1.491", "H -4.502 1.600 -1.477", "H -3.081 2.648 -3.184", "H -1.833 3.719 0.065", "H 1.725 3.219 -0.843", "H 0.272 3.685 -2.761", "H 2.051 -3.186 4.749", "H 0.936 -2.606 3.846", "H 1.448 3.260 1.165", "H 1.109 2.325 2.347", "H 3.282 -0.835 1.979", "H 2.722 -1.557 3.236"], "intermediate 2": ["O -0.087 2.127 -1.181", "Ge 1.031 0.941 -1.957", "O 2.706 1.331 -1.436", "Ge 0.483 -1.439 -1.922", "Ge 1.639 -2.491 -0.036", "Ge 0.233 -2.903 1.917", "Ge -1.873 -3.827 1.097", "Ge -3.103 -2.043 -0.029", "Ge -1.951 -1.598 -2.134", "Ge -3.238 -0.042 1.377", "Ge -1.020 0.990 1.829", "Ge -0.197 -0.886 3.238", "F 0.964 1.641 -3.616", "O 3.308 3.960 -1.759", "O 2.528 1.284 1.383", "O 0.773 4.708 -1.112", "H -0.331 1.830 -0.261", "H 2.945 2.290 -1.566", "H 1.153 -1.894 -3.245", "H 2.890 -1.642 0.286", "H 2.154 -3.838 -0.604", "H 0.981 -3.995 2.736", "H -2.706 -4.380 2.282", "H -1.628 -5.022 0.139", "H -4.512 -2.569 -0.429", "H -2.204 -2.740 -3.150", "H -2.437 -0.290 -2.806", "H -4.198 0.922 0.612", "H -4.083 -0.491 2.613", "H -1.530 1.879 3.053", "H 1.151 -0.562 3.955", "H -1.120 -1.379 4.400", "H 3.908 4.268 -1.062", "H 0.309 5.192 -1.812", "H 2.686 1.283 0.414", "H 1.554 1.256 1.449", "H 2.422 4.336 -1.522", "H 0.401 3.790 -1.142"], "saddle 3": ["O 2.810 -0.409 2.423", "Ge 2.458 -0.864 0.711", "O 1.238 -2.137 0.692", "Ge 2.297 1.045 -0.802", "Ge 1.258 0.419 -2.924", "Ge -1.154 0.778 -3.052", "Ge -1.674 2.975 -2.127", "Ge -1.136 2.974 0.254", "Ge 1.293 2.892 0.444", "Ge -2.204 1.107 1.414", "Ge -1.658 -1.101 0.484", "Ge -2.410 -0.936 -1.847", "F 4.005 -1.736 0.343", "O 0.497 -0.614 3.940", "O 0.731 -3.539 -1.585", "O 0.550 -3.210 3.046", "H 1.987 -0.420 2.972", "H 0.023 -1.659 0.617", "H 3.791 1.377 -1.061", "H 1.631 -1.050 -3.235", "H 1.959 1.287 -4.001", "H -1.509 0.766 -4.567", "H -3.176 3.294 -2.340", "H -0.879 4.088 -2.856", "H -1.588 4.323 0.884", "H 1.751 2.782 1.918", "H 1.910 4.196 -0.120", "H -1.755 1.207 2.904", "H -3.728 1.425 1.449", "H -2.781 -1.992 1.133", "H -2.172 -2.280 -2.598", "H -3.919 -0.619 -2.060", "H 0.381 -1.562 3.685", "H -0.237 -0.145 3.511", "H -0.078 -3.125 -1.920", "H 0.951 -3.020 -0.769", "H 0.843 -2.884 2.149", "H -0.307 -3.634 2.890"], "the products' complex": ["O 0.495 -2.811 -0.123", "Ge 0.963 -1.857 -1.589", "O -0.304 -1.689 -2.755", "Ge 2.481 -0.056 -0.929", "Ge 3.091 -0.451 1.401", "Ge 1.454 0.482 2.946", "Ge 1.384 2.888 2.550", "Ge 0.427 3.327 0.348", "Ge 1.715 2.215 -1.403", "Ge -1.891 2.577 0.357", "Ge -1.904 0.166 0.669", "Ge -0.776 -0.486 2.725", "F 2.113 -3.080 -2.337", "O -1.489 0.628 -3.269", "O -2.171 -3.553 0.108", "O -2.618 -2.814 -2.448", "H -0.463 -3.045 -0.074", "H -1.171 -0.446 -0.533", "H 3.730 -0.302 -1.817", "H 4.460 0.225 1.667", "H 3.288 -1.969 1.624", "H 1.954 0.216 4.393", "H 2.815 3.475 2.645", "H 0.534 3.599 3.632", "H 0.482 4.850 0.048", "H 3.008 3.037 -1.645", "H 0.936 2.226 -2.739", "H -2.664 3.280 1.498", "H -2.595 2.954 -0.970", "H -3.345 -0.403 0.660", "H -0.706 -2.027 2.841", "H -1.624 0.007 3.926", "H -1.005 -0.222 -3.040", "H -1.190 1.263 -2.602", "H -2.632 -2.921 0.681", "H -2.436 -3.304 -0.817", "H -2.652 -3.575 -3.046", "H -1.695 -2.404 -2.582"]}, "run_times": ["search by a learned potential (OrbMol-v2) plus a model of solvation (38 atoms): 1,149 s on 32 vCPUs (AMD EPYC).", "convergence of saddles, with the descents to their ends, by B3LYP-D4 in C-PCM water, in PySCF, 6 runs (38 atoms): 4,681 to 15,734 s each on 32 vCPUs (AMD EPYC, Intel Xeon).", "relaxation of the lowest candidates by B3LYP-D4 in C-PCM water, in PySCF, 7 runs (28 to 38 atoms): 671 to 4,482 s each on 32 vCPUs (AMD EPYC, Intel Xeon).", "vibrations by B3LYP-D4 in C-PCM water, in PySCF, 28 runs (28 to 38 atoms): 1,895 to 9,714 s each on 32 vCPUs (AMD EPYC, Intel Xeon).", "def2-TZVPD single points in PySCF, in four functionals in SMD water, and in ωB97M-V also in C-PCM and a vacuum, 8 runs (38 atoms): 1,208 to 3,016 s each on 32 vCPUs (AMD EPYC, Intel Xeon).", "search by a learned potential (OrbMol-v2) plus a model of solvation, 3 runs (10 to 30 atoms): 170 to 766 s each on 16 vCPUs (AMD EPYC, Intel Xeon).", "relaxation of the lowest candidates by B3LYP-D4 in C-PCM water, in PySCF, 2 runs (2 to 10 atoms): 12 to 149 s each on 4 vCPUs (AMD EPYC, Intel Xeon).", "vibrations by B3LYP-D4 in C-PCM water, in PySCF, 2 runs (2 to 10 atoms): 7 to 75 s each on 4 vCPUs (AMD EPYC, Intel Xeon).", "search by a learned potential (OrbMol-v2) plus a model of solvation (2 atoms): 11 s on 4 vCPUs (AMD EPYC).", "def2-TZVPD single points in PySCF, in four functionals in SMD water, and in ωB97M-V also in C-PCM and a vacuum, 2 runs (28 to 30 atoms): 839 to 1,077 s each on 16 vCPUs (AMD EPYC).", "def2-TZVPD single points in PySCF, in four functionals in SMD water, and in ωB97M-V also in C-PCM and a vacuum, 2 runs (2 to 10 atoms): 11 to 136 s each on 4 vCPUs (AMD EPYC, Intel Xeon)."]}